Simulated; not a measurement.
{"about": "The threshold displacement energy is the least kinetic energy that one atom of a crystal has to be given for a defect to be left behind. It decides which ions and electrons damage the crystal in plasma etching, ion implantation and electron microscopy, and it depends strongly on the direction of the kick. This record gathers one atom's thresholds in all the directions that were calculated, each of which has a record of its own. Simulators of implantation and radiation damage take the mean over directions. The damage may be among any of the crystal's elements, and not only the struck one.", "case": "Ge, bonded to 4 Si, in SiGe (zinc blende structure)", "method": "Born–Oppenheimer molecular dynamics in r²SCAN, in VASP (plane waves to 300 eV, the PAW files Si, Ge, one mean-value k-point, no spin, and Gaussian smearing of 0.1 eV), in a cell of 144 atoms at the lattice constants of r²SCAN. One atom of the relaxed crystal is given the kick, and our own velocity Verlet integrator moves the atoms on VASP's forces. Friction on the half of the atoms that lie farthest from the kick stands in for the rest of the crystal. A trajectory ends once every atom is back on a site of its own element, though not necessarily its first one, or once the damage has stopped changing. What is left is then relaxed, and counts as damage if an atom is still out of place and the cell lies over 0.5 eV above the perfect one. The kick is raised in strides of 20%, or more while no atom gets far, and the first stride that leaves damage is halved. Where an atom first went over 1.8 bonds and came back, at under two thirds of the threshold, the kicks 9.5% on either side are tried too. This ordered crystal stands in for the alloy in chips, which is random.", "limits": "The nuclei are classical and start at rest, with no thermal or zero-point motion, which would blur the threshold. The electrons stay in their lowest state without spin, so excited states and doping play no part. The cell as a whole is neutral, though a vacancy and an interstitial in it can take opposite charges. Damage counts as lasting if it's still there at the end, however small the barrier to its healing, so much of it may not survive at room temperature. A stronger kick doesn't always leave more damage, and a narrow window of damage can be missed between the kicks that were tried, or below them.", "tests_of_the_method": "The cell's size, the friction and the rules for ending a trajectory were tested without DFT, on 180 thresholds in eight classical models of Si, diamond, SiC, GaN, CdTe, quartz and MgO, against longer runs in cells of about 4,000 atoms with no friction, and with the damage relaxed in both. Of the thresholds for any damage, 60% were the same and 86% within 20%, but 8% differed by over a factor of 1.5, and those for a vacancy and an interstitial did about as well. In the same models a search in steps of 9.5% found a lower window of damage in a tenth of the cases, a median 30% lower. The PAW files' errors at short range are from two free atoms' energy in r²SCAN, in VASP at 400 eV, less that with all electrons, in PySCF. Of 24 relaxed vacancy–interstitial pairs that were drawn at random (in Al2O3, AlN, GaAs, Ge, MgO, Si3N4, SiC, SiGe, SiO2), and run for 0.5 ps at about 250 K, 24 lasted. ", "lab_check": "In tetrahedral semiconductors this method passed its check against measurements. It sets r²SCAN's least threshold for a vacancy and an interstitial, over 10 to 16 directions, against one study's least threshold for each atom, as measured by irradiation with electrons: Si in Si, 10.4 against 12.9 eV (−19%, Loferski and Rappaport, Phys. Rev. 111, 432 (1958)); Ge in Ge, 9.52 against 14.5 eV (−34%, Loferski and Rappaport, Phys. Rev. 111, 432 (1958)); C in diamond, 31.1 against 35 eV (−11%, Phys. Rev. B 14, 3690 (1976)); C in SiC (3C), 18 against 21 eV (−14%, Limoge, C. R. Physique 9, 370 (2008)); As in GaAs, 10.4 against 10 eV (+4%, Barry et al., IEEE Trans. Nucl. Sci. 37, 1726 (1990)); P in InP, 10.4 against 8 eV (+30%, Massarani and Bourgoin, Phys. Rev. B 34, 2470 (1986)); Ga in GaN, 23.7 against 19 eV (+25%, IEEE Trans. Nucl. Sci. (2002)). The median error is 19%, against a pass mark of 25%. Of the 13 pairs whose measured values differ by a factor of 1.5 or more, 11 are in the right order, against a mark of 80%, and the error in their log ratios is 32% of those ratios' size, against a mark of 50%. Our rule for an empty site was changed after InP's first results had been seen. That is 7 of the 14 atoms that were planned, and the rest were left out for their cost and their little use in chips. Indium in InP wasn't among them, as its two measurements disagree (3 to 4 eV, and 6.7), but our 10.4 eV is at least 55% over both, and with 6.7 the pairs' order would just miss its mark. Our damage may be among any element and has to last only a picosecond or less, whereas a measurement is put down to one element, and sees only defects that last far longer.", "crystal_in_r²SCAN": {"name": "SiGe (zinc blende structure)", "axes_in_which_directions_are_indexed_Å": {"a": [5.553, 0.0, 0.0], "b": [0.0, 5.553, 0.0], "c": [0.0, 0.0, 5.553]}, "volume_per_atom_Å³": 21.41, "masses_Da": {"Si": 28.08, "Ge": 72.63}, "shortest_distance_between_the_supercell's_images_Å": 16.2, "the_struck_atom's_bonds_Å": {"Si": [2.4, 2.4, 2.4, 2.4]}, "the_struck_atom's_Bader_charge": -0.37, "mean_Bader_charges": {"Si": 0.37, "Ge": -0.37}}, "threshold_in_r²SCAN_for_any_lasting_damage": {"least_found": {"eV": 11.4, "direction": "about 3° off [−1 −1 −1], 3° from pointing at a bonded neighbour"}, "mean_over_random_directions": {"eV": 19.3, "standard_error_eV": 1.2, "standard_error_as_percent": 6, "directions": 6, "note": "In 3 of its 6 directions, the kick empties a site of another element, and none of Ge."}}, "threshold_in_r²SCAN_for_a_vacancy_and_an_interstitial": {"least_found": {"eV": 11.4, "direction": "about 3° off [−1 −1 −1], 3° from pointing at a bonded neighbour"}, "mean_over_random_directions": {"eV": 24.8, "standard_error_eV": 5.0, "standard_error_as_percent": 20, "directions": 6, "note": "In 3 of its 6 directions, the kick empties a site of another element, and none of Ge."}}, "by_direction_in_r²SCAN": [{"direction": "about 3° off [1 0 0], 52° from pointing at a bonded neighbour", "unit_vector": [0.999, 0.005, -0.052], "for_any_lasting_damage_eV": 16.4, "for_a_vacancy_and_an_interstitial_eV": 16.4}, {"direction": "about 3° off [1 1 1], 68° from pointing at a bonded neighbour", "unit_vector": [0.613, 0.577, 0.539], "for_any_lasting_damage_eV": 12.5, "for_a_vacancy_and_an_interstitial_eV": 12.5}, {"direction": "about 3° off [−1 −1 −1], 3° from pointing at a bonded neighbour", "unit_vector": [-0.535, -0.607, -0.587], "for_any_lasting_damage_eV": 11.4, "for_a_vacancy_and_an_interstitial_eV": 11.4}, {"direction": "about 3° off [1 1 0], 33° from pointing at a bonded neighbour", "unit_vector": [0.73, 0.683, -0.04], "for_any_lasting_damage_eV": 26.0, "for_a_vacancy_and_an_interstitial_eV": 26.0, "doubts": ["Some of these results are doubtful; see the notes after them."], "notes_on_the_results": {"doubts": ["At 27.1 eV the damage is inferred and wasn't seen, since its chain of replacements ran right across the periodic cell into the image of its own vacancy."]}}, {"direction": "random direction 1, along [−0.2 −1 −0.57], 29° from pointing at a bonded neighbour", "unit_vector": [-0.171, -0.856, -0.489], "for_any_lasting_damage_eV": 21.6, "for_a_vacancy_and_an_interstitial_eV": 21.6, "note": "The site that is emptied is one of Si."}, {"direction": "random direction 2, along [−0.08 −1 −0.75], 33° from pointing at a bonded neighbour", "unit_vector": [-0.061, -0.8, -0.597], "for_any_lasting_damage_eV": 16.4, "for_a_vacancy_and_an_interstitial_eV": 49.1, "doubts": ["Some of these results are doubtful; see the notes after them."], "notes_on_the_results": {"doubts": ["At 51.4 eV the atoms were still rearranging when the time ran out.", "A repeat (r²SCAN in a larger cell) gave 31.1 eV for any damage, and not 16.4.", "The damage at 17.2 eV lies in a narrow window, since the next stronger kick that was tried, 20.6 eV, left none."]}}, {"direction": "random direction 3, along [0.32 −0.48 1], 26° from pointing at a bonded neighbour", "unit_vector": [0.275, -0.418, 0.866], "for_any_lasting_damage_eV": 16.4, "for_a_vacancy_and_an_interstitial_eV": 16.4, "note": "The site that is emptied is one of Si."}, {"direction": "random direction 4, along [1 0.08 0.09], 55° from pointing at a bonded neighbour", "unit_vector": [0.992, 0.084, 0.091], "for_any_lasting_damage_eV": 19.7, "for_a_vacancy_and_an_interstitial_eV": 19.7}, {"direction": "random direction 5, along [0.75 0.4 1], 54° from pointing at a bonded neighbour", "unit_vector": [0.57, 0.306, 0.762], "for_any_lasting_damage_eV": 23.7, "for_a_vacancy_and_an_interstitial_eV": 23.7, "note": "The site that is emptied is one of Si.", "doubts": ["Some of these results are doubtful; see the notes after them."], "notes_on_the_results": {"doubts": ["At 24.8 eV the interstitial went so far that it ends nearer a periodic image of its vacancy than the vacancy itself."]}}, {"direction": "random direction 6, along [0.17 −1 0.01], 48° from pointing at a bonded neighbour", "unit_vector": [0.166, -0.986, 0.014], "for_any_lasting_damage_eV": 18.0, "for_a_vacancy_and_an_interstitial_eV": 18.0}], "structures": {"about": "Lengths are in Å, positions are Cartesian, and atoms are counted from 0.", "primitive_cell": {"symbols": ["Si", "Ge"], "cell": [[0.0, 2.7765, 2.7765], [2.7765, 0.0, 2.7765], [2.7765, 2.7765, 0.0]], "positions": [[5.5531, 2.7765, 2.7765], [1.3883, 1.3883, 1.3883]]}, "struck_atom_of_the_primitive_cell": 1, "supercell_in_primitive_vectors": [[-5, 2, 2], [-2, 5, -1], [2, 1, -5]], "struck_atom_of_the_supercell": {"number": 1, "starts_at": [15.271, -9.718, -1.388]}}, "run_times": ["a leg of a r²SCAN trajectory in VASP, 165 runs (144 atoms): 198 to 3,729 s each on 32 vCPUs (AMD EPYC, Intel Xeon).", "r²SCAN relaxation after a trajectory, in VASP, 29 runs (144 atoms): 220 to 2,206 s each on 32 vCPUs (AMD EPYC, Intel Xeon)."]}